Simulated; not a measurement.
{"formula": "Sr2Rh5Zn12", "space_group": "R-3m", "property": "electric field gradients and quadrupole couplings", "method": {"name": "r²SCAN", "program": "dft", "known_error": "In our tests on 74 crystals, 83 quadrupole couplings of various elements lay typically 10% from the measured ones, and within 25% four times in five, though small ones can be far off."}, "notes": ["The gradients are for atoms at rest. Vzz is the tensor's principal value of largest size. A coupling is the size of eQVzz/h, for the isotope's tabulated quadrupole moment Q (Stone, IAEA, INDC(NDS)-0833, 2021). A site's number counts its element's sites in the structure's order."], "caution": "Some of these results are doubtful; see the notes after them.", "values": {"sites": {"Sr": {"Vzz_1e21_V_per_m2": -0.85, "asymmetry": 0.0, "isotope": "87Sr", "quadrupole_coupling_size_MHz": 6.28, "highest_NQR_line_MHz": 1.05}, "Rh1": {"Vzz_1e21_V_per_m2": 5.63, "asymmetry": 0.0}, "Rh2": {"Vzz_1e21_V_per_m2": -2.13, "asymmetry": 0.69}, "Zn1": {"Vzz_1e21_V_per_m2": -7.59, "asymmetry": 0.21, "Vzz_axis": "towards a neighbouring Rh", "isotope": "67Zn", "quadrupole_coupling_size_MHz": 22.4, "highest_NQR_line_MHz": 6.65}, "Zn2": {"Vzz_1e21_V_per_m2": 5.01, "asymmetry": 0.99, "isotope": "67Zn", "quadrupole_coupling_size_MHz": 14.8, "highest_NQR_line_MHz": 3.92}}}, "structure": {"cell": {"a": 9.106, "c": 13.115}, "sites": [["Sr", "6c", 0, 0, 0.3378], ["Rh", "6c", 0, 0, 0.0965], ["Rh", "9d", 0.5, 0, 0.5], ["Zn", "18f", 0.2808, 0, 0], ["Zn", "18h", 0.1576, 0.8424, 0.1806]], "relaxed_in": "r²SCAN", "starting_structure": "a calculated one from the Alexandria database"}, "ground_state": {"method": "r²SCAN", "program": "dft", "energy_above_hull_meV_per_atom": 66, "magnetic_order": "none"}, "notes_on_the_results": {"notes": ["At Sr, Rh1 and Rh2, a coarser mesh of k-points may change the gradient by up to a quarter, or by 0.04 × 10²¹ V/m² where it is small.", "Where the asymmetry is near 1, Vzz's sign and axis say little."]}, "run_times": {"this_property": ["r²SCAN single point with electric field gradients, 2 runs (19 atoms): 24 s (400 k-points) and 27 s (720 k-points) on 16 vCPUs (Intel Xeon)."]}}